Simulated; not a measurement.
{"formula": "Sr2Zn4Ga3Sn", "space_group": "P-4m2", "property": "relaxed structure and formation energy", "method": {"name": "r²SCAN", "program": "dft", "known_error": "On alloys and other crystals with few anions or none in our tests, it missed measured formation enthalpies by 0.05 eV per atom and volumes by 1.5% on average. Its competing phases and elements may have used any of our builds. Put on one zero, their energies agreed within 0.13 meV per atom in nine of ten, but about one magnetic run in fifty ended in another state."}, "notes": ["A learned potential took the relaxation's first steps, and DFT finished it. No distortion of lower symmetry was looked for, except any that an order of spins or orbitals brings, so the crystal may be unstable against one.", "The values with spin–orbit coupling rest on a further run, with no atom moved. All the others leave it out.", "The hull is built from a list of measured and predicted phases of these elements, in the same method. Most of those were relaxed by a learned potential and then loosely by DFT, which in a few left the potential's cell as it was.", "The states at the Fermi level are averaged over about 0.1 eV.", "A label such as Zn1 counts that element's sites, in the structure's order.", "Our list of phases has no other structure of this formula, so none was compared.", "r²SCAN puts grey tin, the reference for Sn, about 0.1 eV per atom too far below white tin, the metal (against the real difference in Mehl et al., arXiv:2010.07168). So a metal's formation energy can be about 0.1 eV too high for each Sn atom, as our fit to measured intermetallics also finds, with a wide scatter. That changes its energy above the hull only where elemental Sn is a competing phase."], "values": {"formation_energy_eV_per_atom": -0.394, "energy_above_hull_meV_per_atom": 44, "cohesive_energy_eV_per_atom": 2.52, "band_gap_eV": 0.0, "states_at_fermi_level_per_eV_per_atom": 0.33, "unenhanced_sommerfeld_coefficient_mJ_per_K2_per_mol_of_atoms": 0.77, "density_g_per_cm3": 6.01, "volume_Å3_per_atom": 21.14, "magnetic_order": "none", "formation_energy_with_spin_orbit_eV_per_atom": -0.394, "band_gap_with_spin_orbit_eV": 0.0, "states_at_fermi_level_with_spin_orbit_per_eV_per_atom": 0.33, "dimensions_of_bonding": 3, "is_polar": false, "nearest_neighbours_Å": {"Zn–Ga": 2.5, "Zn–Sn": 2.72, "Sr–Zn": 3.34}, "neighbours": {"Sr": "8 Zn (4 at 3.34 and 4 at 3.43 Å), 6 Ga (4 at 3.35 and 2 at 3.60 Å) and 2 Sn at 3.60 Å", "Zn1 and Zn2": "4 Ga at 2.59 Å, 4 Zn at 3.10 Å and 4 Sr at 3.43 Å [distorted cuboctahedron]", "Zn3": "3 Ga (1 at 2.50 and 2 at 2.72 Å), 2 Sn at 2.72 Å and 4 Sr at 3.34 Å", "Ga1": "4 Zn at 2.72 Å, 4 Sn at 3.10 Å and 4 Sr at 3.60 Å [distorted cuboctahedron]", "Ga2": "5 Zn (1 at 2.50 and 4 at 2.59 Å) and 4 Sr at 3.35 Å", "Sn": "4 Zn at 2.72 Å, 4 Ga at 3.10 Å and 4 Sr at 3.60 Å [distorted cuboctahedron]"}, "lowest_mixture_of_other_formulas": [{"formula": "Sr4Zn51", "space_group": "R-3", "share_of_atoms": 0.314, "formation_energy_eV_per_atom": -0.219, "structure_is_from": "the Materials Project"}, {"formula": "SrGa4", "space_group": "I4/mmm", "share_of_atoms": 0.3, "formation_energy_eV_per_atom": -0.479, "structure_is_from": "the Materials Project"}, {"formula": "SrZnSn", "space_group": "P6_3/mmc", "share_of_atoms": 0.3, "formation_energy_eV_per_atom": -0.62, "structure_is_from": "the Materials Project"}, {"formula": "Sr2ZnGa7", "space_group": "P-4m2", "share_of_atoms": 0.086, "formation_energy_eV_per_atom": -0.468, "structure_is_from": "Alexandria"}], "energy_above_that_mixture_meV_per_atom": 44}, "structure": {"cell": {"a": 4.387, "c": 10.981}, "sites": [["Sr", "2g", 0, 0.5, 0.2406], ["Zn", "1a", 0, 0, 0], ["Zn", "1b", 0.5, 0.5, 0], ["Zn", "2g", 0, 0.5, 0.6461], ["Ga", "1c", 0.5, 0.5, 0.5], ["Ga", "2g", 0, 0.5, 0.8739], ["Sn", "1d", 0, 0, 0.5]], "relaxed_in": "r²SCAN", "before_relaxation": {"source": "a calculated one from the Alexandria database", "space_group": "P-4m2", "cell": {"a": 4.445, "c": 11.053}, "sites": [["Sr", "2g", 0, 0.5, 0.2404], ["Zn", "1a", 0, 0, 0], ["Zn", "1b", 0.5, 0.5, 0], ["Zn", "2g", 0, 0.5, 0.6467], ["Ga", "1c", 0.5, 0.5, 0.5], ["Ga", "2g", 0, 0.5, 0.8741], ["Sn", "1d", 0, 0, 0.5]]}}, "notes_on_the_results": {"notes": ["The formation energy is relative to fcc Sr (ferromagnetic in r²SCAN, unlike the real metal; the moments lower that metal by about 8 meV per Sr atom), hcp Zn, α-Ga and grey Sn.", "No lower state came from starting with parallel spins."]}, "run_times": {"relaxation_and_ground_state": ["The learned potential PET-MAD, first guess at the structure, which DFT may not use (10 atoms): 13 s on 4 vCPUs (AMD EPYC).", "r²SCAN single point, 5 runs (10 atoms): from 12 s (144 k-points, light settings) to 23 s (384 k-points) on 4 vCPUs (AMD EPYC), summing to 95 s.", "r²SCAN relaxation, 2 runs (10 atoms, 5 steps): 12 s (196 k-points) and 16 s (384 k-points) on 16 vCPUs (AMD EPYC).", "r²SCAN single point with band energies (10 atoms, 200 k-points, bands at 121 k-points): 15 s on 16 vCPUs (AMD EPYC).", "r²SCAN single point with density of states (10 atoms, 147 k-points, 1,176-point k-mesh for the density of states): 14 s on 16 vCPUs (AMD EPYC).", "r²SCAN+SOC single point with density of states (10 atoms, 147 k-points, 1,176-point k-mesh for the density of states): 38 s on 16 vCPUs (AMD EPYC).", "Together these used 33 vCPU-minutes."]}}